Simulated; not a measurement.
{"formula": "Cs2PuI2Cl4", "space_group": "I4/mmm", "property": "relaxed structure and formation energy", "method": {"name": "r²SCAN+rVV10", "program": "dft", "known_error": "On compounds of Pa to Cm in our tests, with or without rVV10, it missed over 50 measured formation enthalpies by 0.07 to 0.08 eV per atom and 147 volumes by 2.2% on average."}, "notes": ["A learned potential took the relaxation's first steps, and DFT finished it. No distortion of lower symmetry was looked for, except any that an order of spins or orbitals brings, so the crystal may be unstable against one.", "The values with spin–orbit coupling rest on a further run, with no atom moved and the spins started along c. All the others leave it out. With Pa to Cm we haven't tested the coupling's effect on the formation energy against measurement, and it can differ much between functionals and between programs.", "The hull is built from a list of measured and predicted phases of these elements, in the same method. Most of those were relaxed by a learned potential and then loosely by DFT, which in a few left the potential's cell as it was.", "In our tests the cohesive energies of Th to Cm missed by up to 1 eV per atom.", "The density takes Pu's mass number as 244.", "The formation energy is relative to bcc Cs, distorted δ-Pu (not its usual form, antiferromagnetic in r²SCAN+rVV10, unlike the real metal), solid I₂ and Cl₂ molecules.", "Our list of phases has no other structure of this formula, so none was compared.", "A partly filled 5f shell has several states in r²SCAN, and a calculation can end in one that is up to 0.1 eV per atom above the lowest, with another gap and another ranking of the magnetic orders.", "The moments on plutonium are the spins alone, without the orbital moment, which opposes the spin and is usually as large or larger. The real moments on plutonium, and their order, may be quite different, or they may vanish.", "Plutonium has no stable isotope, so this crystal is radioactive.", "Its gap is called direct or indirect in the zone of the magnetic cell, which is twice as large as the crystal's primitive cell and folds its bands. r²SCAN puts the filled 5f levels of plutonium too high and the empty ones too low, so the real gap may be much wider than r²SCAN's, as it was by 1.5 to 2 eV in our tests of three dioxides.", "With spin–orbit coupling a gap in r²SCAN+rVV10 is usually too narrow, so it needn't be nearer the real one than the gap without.", "r²SCAN+rVV10 can choose the wrong magnetic order, or give one to a crystal that really has none."], "structure": {"cell": {"a": 7.913, "c": 10.557}, "sites": [["Cs", "4d", 0, 0.5, 0.25], ["Pu", "2a", 0, 0, 0], ["I", "4e", 0, 0, 0.2817], ["Cl", "8h", 0.2312, 0.2312, 0]], "relaxed_in": "r²SCAN+rVV10", "before_relaxation": {"source": "a calculated one from the Alexandria database", "space_group": "I4/mmm", "cell": {"a": 8.164, "c": 11.14}, "sites": [["Cs", "4d", 0, 0.5, 0.25], ["Pu", "2a", 0, 0, 0], ["I", "4e", 0, 0, 0.2706], ["Cl", "8h", 0.2247, 0.2247, 0]]}}, "values": {"formation_energy_eV_per_atom": -2.026, "energy_above_hull_meV_per_atom": 45, "cohesive_energy_eV_per_atom": 3.52, "band_gap_eV": 0.75, "gap_is_direct": true, "least_direct_gap_eV": 0.75, "density_g_per_cm3": 4.55, "volume_Å3_per_atom": 36.72, "magnetic_order": "antiferromagnetic", "kind_of_order_is_decided_in_this_method": true, "net_moment_μB_per_formula_unit": 0.0, "formation_energy_with_spin_orbit_eV_per_atom": -2.034, "band_gap_with_spin_orbit_eV": 0.58, "dimensions_of_bonding": 3, "is_polar": false, "nearest_neighbours_Å": {"Pu–Cl": 2.59, "Pu–I": 2.97, "Cs–Cl": 3.85}, "neighbours": {"Cs": "8 Cl at 3.85 Å and 4 I at 3.97 Å [CsCl₈I₄ cuboctahedron]", "Pu": "4 Cl at 2.59 Å and 2 I at 2.97 Å [PuCl₄I₂ octahedron]", "I": "1 Pu at 2.97 Å and 4 Cs at 3.97 Å", "Cl": "1 Pu at 2.59 Å and 4 Cs at 3.85 Å"}, "lowest_mixture_of_other_formulas": [{"formula": "Cs2PuCl6", "space_group": "P-3m1", "share_of_atoms": 0.333, "formation_energy_eV_per_atom": -2.354, "structure_is_from": "the Materials Project"}, {"formula": "PuCl3", "space_group": "P6_3/m", "share_of_atoms": 0.296, "formation_energy_eV_per_atom": -2.514, "structure_is_from": "the Materials Project"}, {"formula": "CsI", "space_group": "Pm-3m", "share_of_atoms": 0.222, "formation_energy_eV_per_atom": -1.802, "structure_is_from": "the Materials Project"}, {"formula": "CsI3", "space_group": "Pnma", "share_of_atoms": 0.148, "formation_energy_eV_per_atom": -0.954, "structure_is_from": "the Materials Project"}], "energy_above_that_mixture_meV_per_atom": 45}, "notes_on_the_results": {"notes": ["Spin–orbit coupling changes the gap by at most a third, and on average narrows the direct gaps by under a third of the least one, so the bands are taken not to be inverted by it."]}, "run_times": {"relaxation_and_ground_state": ["The learned potential PET-OMat, first guess at the structure, which DFT may not use (9 atoms): 8 s on 4 vCPUs (AMD EPYC).", "r²SCAN+rVV10 single point, 4 runs (9 atoms, spin-polarised): from 69 s (75 k-points, light settings) to 2.4 min (128 k-points) on 4 vCPUs (Intel Xeon), summing to 6.7 min.", "r²SCAN+rVV10 single point, 2 runs (18 atoms, 32 k-points, spin-polarised, light settings): 29 to 41 s each on 16 vCPUs (Intel Xeon).", "r²SCAN+rVV10 relaxation, 4 runs (spin-polarised): from 26 s (9 atoms, 5×5×5 k-mesh, 2 steps) to 2.2 min (9 atoms, 75 k-points, 10 steps) on 16 vCPUs (Intel Xeon), summing to 4.7 min.", "r²SCAN+rVV10 single point with band energies, 4 runs (18 atoms, spin-polarised): from 51 s (36 k-points, bands at 10 k-points) to 89 s (64 k-points, bands at 64 k-points) on 16 vCPUs (Intel Xeon), summing to 4.4 min.", "r²SCAN+rVV10+SOC single point with band energies, 2 runs (18 atoms, 36 k-points): 5.4 min (bands at 10 k-points) and 21 min (with a search for the band edges over many further k-points) on 16 vCPUs (Intel Xeon).", "Together these used 10 vCPU-hours."]}}